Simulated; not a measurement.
{"material": "Pm-3m TmMg(100) on P-6m2 NbN(10-12)", "family": "joints between two conductors", "design": {"substrate": "NbN P-6m2", "film": "TmMg", "fit": 1}, "method": "One abrupt interface between two stoichiometric slabs in vacuum, at 0 K, with the film strained to the substrate. Indices are on the axes of each space group's standard setting. Each crystal was relaxed beforehand in r²SCAN+rVV10 in VASP. The learned potential PET-MAD ranked its faces and endings, and with D3 chose the arrangement, and but for magnetic metals and some other magnets set the film's thinning and inner displacements and each slab's far face, which DFT holds as they are. r²SCAN+rVV10 in our DFT code (PAW, 480 eV, dipole correction) relaxed up to 6 Å on each side of the interface, and the same atoms of each slab alone, for up to three pairs of endings. The values are those of the pair with the highest work of separation less the cost of its two cuts, which is the potential's less what the bare slabs gain in DFT.", "check_against_measurements": {"summary": "The works were compared with published values for 30 pairs. The 6 pairs of solid elements, whose values rest on estimated surface energies, were 0.27 J/m² off (root mean square), but the 24 of a metal on a carbide, nitride or boride, mostly measured as liquid drops and then raised by 28% (the median by which the solid metals' calculated surface energies exceed their liquids' measured surface tensions), were 1.3 J/m² too high on average, and their differences hardly beat predicting none (1.15 against 1.26 J/m²). The work functions of 41 faces, nearly all of elements, were 0.31 eV off, and 0.11 eV too low on average. Works between other compounds, and the distance, are unchecked. About a fifth of the library was added after this comparison: most of its magnets, ordered alloys and semimetals, every crystal of over 24 atoms, and those with Pr, Nd or a noble gas.", "properties": {"work of separation": {"bar": "missed, with an error in a change of 1.18 J/m², against a bar of 0.45 and 1.44 for predicting no change", "least_change_taken_as_resolved": "1.45 J/m²"}, "contact potential": {"bar": "missed, with an error in a change of 0.41 eV, against a bar of 0.30 and 0.82 for predicting no change", "least_change_taken_as_resolved": "0.45 eV"}}}, "known_limit": "Where our DFT code holds a lanthanide's 4f shell in the core, it uses pslibrary's PAW files with an added f projector. That projector was set by agreement with VASP, so a repeat in VASP isn't wholly independent.", "warnings": ["The 4f electrons of Tm are held in the core, as for a trivalent atom, by pslibrary's PAW files with an added f projector that was set by agreement with VASP.", "Nothing tests how far the two crystals would react in time, or whether this interface could be grown. Other faces, endings or oxygen contents can give very different values."], "caution": "Some of these results are doubtful; see the notes after them.", "substrate": {"formula": "NbN", "space_group": "P-6m2", "lattice_lengths_A": [2.948, 2.948, 2.873], "face": "(10-12)", "cells_in_the_ending": 1, "outer_planes_before_relaxing": "N, Nb at 0.4 Å, N at 1.3 Å, Nb at 1.7 Å", "on_the_relaxed_bare_face": "each element's outermost atom lies at a depth of 0.0 Å for N and 0.3 Å for Nb", "bare_work_function_eV": 4.06}, "film": {"formula": "TmMg", "space_group": "Pm-3m", "lattice_lengths_A": [3.736, 3.736, 3.736], "face": "(100)", "cells_in_the_ending": 1, "outer_planes_before_relaxing": "Tm, Mg at 1.9 Å", "on_the_relaxed_bare_face": "each element's outermost atom lies at a depth of 0.0 Å for Tm and 1.8 Å for Mg", "note": "The lattice lengths are the unstrained crystal's, and the bare levels the strained film's.", "bare_work_function_eV": 3.14}, "fit": "5 cells of TmMg(100) on 4 of NbN(10-12), with [02-1] along [5-4-1-3], in 69.1 Å² and 120 atoms; the film is strained by −0.2% and −0.8% in the plane and +0.7% along its normal", "values": {"work_of_separation_J_per_m2": 4.12, "shortest_distance_across_A": 2.19, "contact_potential_eV": -0.92}, "standard_errors": {}, "definitions": {"work_of_separation_J_per_m2": "The energy to part the interface into two relaxed slabs, with the film still strained.", "shortest_distance_across_A": "The shortest distance between an atom of the substrate and one of the film.", "contact_potential_eV": "The film's work function less the substrate's, on the bare faces that join."}, "search": ["the learned potential PET-MAD, with D3's dispersion, relaxed 32 placings of 4 pairs of endings, and has a work of separation of 4.17 J/m² for this one", "NbN ends, before relaxing and in one cell of its face, in N, Nb at 0.4 Å, N at 1.3 Å, Nb at 1.7 Å", "TmMg ends, before relaxing and in one cell of its face, in Tm, Mg at 1.9 Å", "the potential has no spin, and was given Y in place of Tm"], "other_endings": ["in the same DFT with NbN ending in Nb, N at 0.8 Å, Nb at 1.3 Å, N at 2.1 Å, which ranks 0.93 J/m² behind: contact potential −0.90 eV and work of separation 2.96 J/m², with a bare work function of 4.04 eV for NbN and Tm–N nearest across (its joined cell's furthest atom, of Tm, moved 1.51 Å; less sure, for a rearranged joined cell)", "in the same DFT with TmMg ending in Mg, Tm at 1.9 Å, which ranks 1.25 J/m² behind: contact potential −0.51 eV and work of separation 2.92 J/m², with a bare work function of 3.55 eV for TmMg and Mg–N nearest across (its joined cell's furthest atom, of Tm, moved 2.24 Å; less sure, for a rearranged joined cell)"], "bonding": "shortest distance across 2.19 Å (Tm–N, the film's atom first); contacts within 1.17 times their covalent radii and 0.7 Å of both atoms' shortest: Tm–N 17.4 per nm² at 2.19–2.85 Å, Tm–Nb 2.9 per nm² at 2.69–2.80 Å", "structure": {"cell_A": [[5.896, 5.859, 0.0], [-5.896, 5.859, 0.0], [0.0, 0.0, 40.32]], "symbols": "Nb N Nb N Nb N Nb N Nb N Nb N Nb N Nb N Nb N Nb N Nb N Nb N Nb N Nb N Nb N Nb N Nb N Nb N Nb N Nb N Nb N Nb N Nb N Nb N Nb N Nb N Nb N Nb N Nb N Nb N Nb N Nb N Nb N Nb N Nb N Nb N Nb N Nb N Nb N Nb N Mg Tm Mg Tm Mg Tm Mg Tm Mg Tm Mg Tm Mg Tm Mg Tm Mg Tm Mg Tm Mg Tm Mg Tm Mg Tm Mg Tm Mg Tm Mg Tm Mg Tm Mg Tm Mg Tm Mg Tm", "substrate_atoms": 80, "positions_from_the_learned_potential_A": [[-1.47, 9.05, 6.72], [-1.47, 7.06, 7.18], [2.95, 5.65, 7.82], [0.0, 9.31, 8.35], [-1.47, 7.86, 9.17], [4.42, 5.66, 9.56], [2.95, 4.23, 10.4], [0.0, 7.89, 10.85], [-1.47, 6.44, 11.67], [-1.47, 10.12, 12.08], [-2.95, 8.68, 12.92], [-0.0, 6.49, 13.34], [4.42, 5.04, 14.16], [-1.47, 8.72, 14.58], [-2.95, 7.28, 15.45], [0.01, 10.96, 15.8], [-1.45, 9.49, 16.7], [-1.45, 7.33, 17.1], [-3.0, 5.96, 17.9], [0.02, 9.71, 18.32], [1.47, 3.19, 6.72], [-4.41, 7.06, 7.18], [0.01, 5.65, 7.82], [2.95, 3.45, 8.35], [1.48, 2.0, 9.17], [1.48, 5.66, 9.56], [0.0, 4.23, 10.4], [-2.95, 7.89, 10.85], [-4.42, 6.44, 11.67], [1.47, 4.26, 12.08], [0.0, 2.82, 12.92], [-2.95, 6.49, 13.34], [1.47, 5.04, 14.17], [1.47, 2.87, 14.57], [-0.01, 1.43, 15.42], [2.95, 5.09, 15.82], [1.46, 3.65, 16.68], [1.45, 1.51, 17.05], [-0.04, 0.1, 17.8], [2.98, 3.73, 18.26], [1.47, 9.05, 6.72], [1.48, 7.06, 7.18], [0.01, 11.51, 7.82], [-2.95, 3.45, 8.35], [1.48, 7.86, 9.17], [-4.42, 5.66, 9.56], [0.0, 10.09, 10.4], [2.95, 7.89, 10.85], [1.48, 6.44, 11.67], [1.47, 10.12, 12.08], [-0.0, 8.68, 12.92], [2.95, 6.49, 13.33], [-4.42, 5.04, 14.17], [1.47, 8.73, 14.59], [0.01, 7.27, 15.45], [-2.95, 5.11, 15.84], [1.47, 9.55, 16.74], [1.5, 7.31, 17.07], [0.03, 5.89, 17.89], [-3.03, 3.92, 18.36], [-1.47, 3.19, 6.72], [4.43, 7.06, 7.18], [-2.94, 5.65, 7.82], [0.0, 3.45, 8.35], [-1.47, 2.0, 9.17], [-1.47, 5.66, 9.56], [-2.95, 4.23, 10.4], [0.0, 2.03, 10.85], [4.42, 6.44, 11.67], [-1.47, 4.26, 12.08], [2.95, 8.68, 12.92], [-0.0, 0.63, 13.33], [-1.48, 5.04, 14.18], [-1.49, 2.87, 14.59], [2.95, 7.28, 15.45], [-0.01, 5.1, 15.81], [-1.5, 3.65, 16.77], [4.39, 7.3, 17.0], [3.02, 5.75, 17.9], [-0.03, 3.86, 18.28], [1.61, 8.98, 33.6], [-5.47, 5.47, 31.6], [1.61, 8.99, 29.64], [-5.47, 5.47, 27.71], [1.61, 8.99, 25.83], [-5.47, 5.48, 23.9], [1.77, 8.83, 22.3], [0.76, 10.83, 20.28], [-0.75, 1.95, 33.6], [-1.93, 4.3, 31.6], [-0.75, 1.95, 29.64], [-1.93, 4.3, 27.71], [-0.75, 1.96, 25.83], [-1.8, 4.34, 23.83], [-1.09, 1.57, 21.65], [-1.54, 4.29, 20.02], [0.43, 5.47, 33.6], [-0.75, 7.81, 31.6], [0.43, 5.47, 29.64], [-0.75, 7.81, 27.71], [0.43, 5.47, 25.83], [-0.82, 7.89, 23.81], [0.74, 5.83, 21.61], [-1.34, 8.21, 19.45], [3.96, 4.3, 33.6], [2.78, 6.64, 31.6], [3.97, 4.3, 29.64], [2.78, 6.64, 27.71], [3.96, 4.3, 25.83], [2.79, 6.58, 24.07], [3.7, 4.52, 21.79], [1.93, 7.94, 19.35], [-3.11, 6.64, 33.6], [1.61, 3.13, 31.6], [-3.11, 6.64, 29.64], [1.61, 3.13, 27.71], [-3.11, 6.64, 25.83], [1.49, 3.11, 23.7], [-3.0, 6.65, 21.84], [1.38, 2.66, 19.5]], "relaxed_positions_A": [[-1.47, 9.05, 6.72], [-1.47, 7.06, 7.18], [2.95, 5.65, 7.82], [0.0, 9.31, 8.35], [-1.47, 7.86, 9.17], [4.42, 5.66, 9.56], [2.95, 4.23, 10.4], [0.0, 7.89, 10.85], [-1.47, 6.44, 11.67], [-1.47, 10.12, 12.08], [-2.95, 8.68, 12.92], [0.0, 6.49, 13.34], [4.42, 5.04, 14.16], [-1.47, 8.72, 14.57], [-2.94, 7.27, 15.41], [0.01, 10.97, 15.83], [-1.45, 9.48, 16.67], [-1.43, 7.33, 17.09], [-3.0, 5.98, 17.87], [-0.03, 9.75, 18.3], [1.47, 3.19, 6.72], [-4.41, 7.06, 7.18], [0.01, 5.65, 7.82], [2.95, 3.45, 8.35], [1.48, 2.0, 9.17], [1.48, 5.66, 9.56], [0.0, 4.23, 10.4], [-2.95, 7.89, 10.85], [-4.42, 6.44, 11.67], [1.47, 4.26, 12.08], [0.0, 2.82, 12.92], [-2.95, 6.48, 13.34], [1.47, 5.04, 14.17], [1.47, 2.86, 14.57], [-0.02, 1.42, 15.4], [2.94, 5.07, 15.82], [1.46, 3.61, 16.67], [1.43, 1.48, 17.01], [-0.11, 0.12, 17.82], [2.99, 3.64, 18.25], [1.47, 9.05, 6.72], [1.48, 7.06, 7.18], [0.01, 11.51, 7.82], [-2.95, 3.45, 8.35], [1.48, 7.86, 9.17], [-4.42, 5.66, 9.56], [0.0, 10.09, 10.4], [2.95, 7.89, 10.85], [1.48, 6.44, 11.67], [1.47, 10.12, 12.08], [0.0, 8.68, 12.92], [2.95, 6.49, 13.34], [-4.42, 5.04, 14.18], [1.48, 8.73, 14.6], [0.02, 7.28, 15.44], [-2.95, 5.11, 15.86], [1.47, 9.54, 16.76], [1.52, 7.33, 17.09], [0.08, 5.87, 17.88], [-3.05, 3.92, 18.42], [-1.47, 3.19, 6.72], [4.43, 7.06, 7.18], [-2.94, 5.65, 7.82], [0.0, 3.45, 8.35], [-1.47, 2.0, 9.17], [-1.47, 5.66, 9.56], [-2.95, 4.23, 10.4], [0.0, 2.03, 10.85], [4.42, 6.44, 11.67], [-1.47, 4.26, 12.08], [2.95, 8.68, 12.92], [-0.0, 0.63, 13.33], [-1.48, 5.04, 14.18], [-1.49, 2.87, 14.6], [2.94, 7.27, 15.44], [-0.01, 5.09, 15.83], [-1.49, 3.64, 16.76], [4.37, 7.32, 16.98], [3.01, 5.67, 17.9], [-0.0, 3.81, 18.29], [1.71, 8.97, 33.33], [-5.37, 5.46, 31.32], [1.71, 8.98, 29.36], [-5.37, 5.46, 27.43], [1.71, 8.98, 25.55], [-5.33, 5.46, 23.76], [1.87, 8.77, 22.18], [1.08, 10.68, 20.08], [-0.65, 1.94, 33.33], [-1.83, 4.29, 31.32], [-0.65, 1.94, 29.36], [-1.83, 4.29, 27.43], [-0.65, 1.95, 25.55], [-1.7, 4.33, 23.66], [-0.89, 1.52, 21.56], [-1.48, 4.32, 19.94], [0.53, 5.46, 33.33], [-0.65, 7.8, 31.32], [0.53, 5.46, 29.36], [-0.65, 7.8, 27.43], [0.53, 5.46, 25.55], [-0.73, 7.88, 23.66], [0.82, 5.84, 21.46], [-1.22, 8.22, 19.39], [4.07, 4.29, 33.33], [2.89, 6.63, 31.32], [4.07, 4.29, 29.36], [2.89, 6.63, 27.43], [4.07, 4.29, 25.55], [2.9, 6.56, 23.95], [3.85, 4.51, 21.66], [2.25, 7.84, 19.31], [-3.01, 6.63, 33.33], [1.71, 3.12, 31.32], [-3.01, 6.63, 29.36], [1.71, 3.12, 27.43], [-3.01, 6.63, 25.55], [1.6, 3.1, 23.54], [-2.92, 6.68, 21.72], [1.44, 2.75, 19.56]], "largest_force_eV_per_A": 0.066}, "notes_on_the_results": {"warnings": ["The joined cell has rearranged, moving an atom of Tm in TmMg by 1.5 Å, and another search could end elsewhere."]}, "run_times": ["structure search with the learned potential PET-MAD and D3 (120 atoms): 261 s on 16 vCPUs (AMD EPYC).", "r²SCAN+rVV10 relaxation of a slab in our DFT code, 7 runs (40 to 120 atoms): 31 to 458 s each on 16 vCPUs (AMD EPYC, Intel Xeon).", "r²SCAN+rVV10 single point of a slab in our DFT code, 7 runs (40 to 120 atoms): 15 to 246 s each on 16 vCPUs (AMD EPYC, Intel Xeon)."]}